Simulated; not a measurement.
{"formula": "BeGeAsP", "space_group": "I2_12_12_1", "property": "Pockels effect", "method": {"name": "r²SCAN perturbation theory for χ⁽²⁾, the Raman tensors, the Born charges and the vibrations at Γ, in a clamped cell at 0 K and at low optical frequency", "program": "The DFT code, with our own scripts for combining those by Veithen, Gonze and Ghosez's formula", "known_error": "In our tests on three crystals whose gaps in r²SCAN are under 1.5 eV, CdSe's r was 0.9 times the measured one, GaAs's 1.4 times, and CuCl's had the wrong sign."}, "notes": ["r is in Voigt's notation, with x, y and z along a, b and c. Symmetry gives the entries that aren't listed, and all change sign in the inverted crystal.", "Each largest value is over all polarisations of the light and directions of the field. The field's sense, which isn't given, is the one that makes r positive, and its parts' signs follow that.", "A field E changes the refractive index n by −n³rE/2."], "structure": {"cell": {"a": 5.284, "b": 5.297, "c": 10.628}, "sites": [["Be", "4c", 0, 0.25, 0.1184], ["Ge", "4c", 0, 0.25, 0.6221], ["As", "4a", 0.2182, 0, 0.25], ["P", "4b", 0.25, 0.4777, 0]], "relaxed_in": "r²SCAN", "starting_structure": "a calculated one from the Open Quantum Materials Database"}, "values": {"largest_r_pm_per_V": 1.38, "largest_n3r_pm_per_V": 45.8, "largest_n3r_over_the_permittivity_along_the_field_pm_per_V": 3.99, "of_the_largest_r": {"light_polarised": "at θ = 58° from z and φ = 46° from x", "field": "at θ = 49° from z and φ = 42° from x", "electrons_part_pm_per_V": 1.72, "ions_part_pm_per_V": -0.34, "clamped_permittivity_along_the_field": 11.5, "vibrations_that_give_most": [{"frequency_cm-1": 164, "part_pm_per_V": 0.25, "kinetic_energy": "66% on As and 22% on Ge"}, {"frequency_cm-1": 545, "part_pm_per_V": -0.14, "kinetic_energy": "86% on Be"}, {"frequency_cm-1": 569, "part_pm_per_V": -0.14, "kinetic_energy": "81% on Be and 15% on P"}]}, "r_pm_per_V": {"r63": 1.27, "r41": 1.19, "r52": 1.11}, "electrons_parts_pm_per_V": {"r63": 1.49, "r41": 1.5, "r52": 1.5}, "ions_parts_pm_per_V": {"r63": -0.22, "r41": -0.31, "r52": -0.39}, "refractive_indices_for_light_polarised": {"along a": 3.222, "along b": 3.218, "along c": 3.204}}, "ground_state": {"method": "r²SCAN", "program": "dft", "energy_above_hull_meV_per_atom": 8, "magnetic_order": "none"}, "notes_on_the_results": {"notes": ["The electrons' response keeps r²SCAN's own gap, which is about 1.0 eV on its k-mesh, though a mesh can miss the band edges. The cell is clamped, as above its acoustic resonances, so the part that a piezoelectric strain adds is left out.", "The product n³r is largest for about the same light and field as r.", "The ratio of n³r to the clamped permittivity along the field is largest for about the same light and field as r.", "The remaining notes are on the crystal's structure and ground state.", "At its size, the gap in r²SCAN is typically 20 to 40% too narrow, by our tests, and can be under half the real one."]}, "run_times": {"this_property": ["r²SCAN DFPT Raman tensors and χ⁽²⁾ with their ground state (8 atoms, 5×5×5 k-mesh, 10×10×10 k-mesh for the density and further k-points of its own for the field's response): 6.6 min on 16 vCPUs (AMD EPYC).", "r²SCAN DFPT Γ-point phonons, permittivity and Born charges with their ground state (8 atoms, 144 k-points, 9×9×9 k-mesh for the density and further k-points of its own for the field's response): 45 s on 16 vCPUs (AMD EPYC).", "Together these used 2.0 vCPU-hours."]}}